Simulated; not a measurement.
{"formula": "CaMgCu", "space_group": "P-62m", "property": "plasma frequency and Fermi velocity", "method": {"name": "r²SCAN", "program": "The DFT code and BoltzTraP2 26.3.1", "known_error": "In our tests on 28 metals, its plasma frequencies missed the measured ones by 13% in the median and were mostly too high, most of all in the magnets Fe and FeSn, at 1.7 and 2.6 times the measured."}, "notes": ["BoltzTraP2 interpolated the bands from 1408 irreducible k-points. The sums over the Fermi surface are at 300 K, without spin–orbit coupling. The plasma frequency is Drude's, unscreened. All electrons are taken to have one mean free path λ, which isn't calculated. Correlations that make electrons heavier are left out."], "structure": {"cell": {"a": 7.489, "c": 4.198}, "sites": [["Ca", "3f", 0.4116, 0, 0], ["Mg", "3g", 0.758, 0, 0.5], ["Cu", "1a", 0, 0, 0], ["Cu", "2d", "1/3", "2/3", 0.5]], "relaxed_in": "r²SCAN", "starting_structure": "a calculated one from the Alexandria database"}, "values": {"plasma_frequency_eV": 4.62, "rms_fermi_velocity_1e5_m_per_s": 5.85, "resistivity_times_mean_free_path_1e-16_ohm_m2": 14.5, "lowest_plasma_frequency_eV": 4.4, "highest_plasma_frequency_eV": 5.04, "resistivity_times_mean_free_path_along_best_axis_1e-16_ohm_m2": 12.9, "resistivity_times_mean_free_path_along_worst_axis_1e-16_ohm_m2": 15.4}, "ground_state": {"method": "r²SCAN", "program": "dft", "energy_above_hull_meV_per_atom": 28, "magnetic_order": "none"}, "notes_on_the_results": {"notes": ["The plasma frequency is 4.40 eV in the ab plane and 5.04 along c, with a root mean square of 4.62. On their own k-mesh, these sums have 0.54 states per eV and atom at the Fermi level.", "The resistivity times λ is 15.4 × 10⁻¹⁶ Ω m² in the ab plane and 12.9 along c, with a harmonic mean of 14.5.", "The remaining notes are on the crystal's structure and ground state.", "Another structure of this formula, one from Alexandria in space group Pnma, lies 10 meV per atom below the crystal."]}, "run_times": {"this_property": ["r²SCAN single point with band energies (9 atoms, 270 k-points, bands at 48 k-points): 21 s on 4 vCPUs (AMD EPYC).", "r²SCAN single point with band energies, 8 runs (9 atoms, 270 k-points): from 13 s (bands at 240 k-points) to 52 s (bands at 1,408 k-points) on 16 vCPUs (AMD EPYC), summing to 3.4 min.", "BoltzTraP2, band interpolation and Boltzmann transport, 5 runs (9 atoms, 7 bands): from 8 s (108 irreducible k-points) to 21 s (1,408 irreducible k-points) on 4 vCPUs, summing to 68 s.", "Together these used 61 vCPU-minutes."]}}